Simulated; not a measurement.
{"formula": "BaCuBi", "space_group": "P-6m2", "property": "electric field gradients and quadrupole couplings", "method": {"name": "r²SCAN+rVV10", "program": "dft", "known_error": "In our tests on 74 crystals, 83 quadrupole couplings of various elements lay typically 10% from the measured ones, and within 25% four times in five, though small ones can be far off."}, "notes": ["The gradients are for atoms at rest. Vzz is the tensor's principal value of largest size. A coupling is the size of eQVzz/h, for the isotope's tabulated quadrupole moment Q (Stone, IAEA, INDC(NDS)-0833, 2021, and for Bi arXiv:2503.19488). The gradients are calculated with harder PAW data than usual, which can change the gradients at elements other than Bi by about a tenth.", "Spin–orbit coupling is left out, which can move the gradients at and beside Bi. In our tests it moved some heavy elements' by next to nothing, and Bi's in Bi₂Se₃ by over half."], "caution": "Some of these results are doubtful; see the notes after them.", "values": {"sites": {"Ba": {"Vzz_1e21_V_per_m2": -5.43, "asymmetry": 0.0, "isotope": "137Ba", "quadrupole_coupling_size_MHz": 31.0, "highest_NQR_line_MHz": 15.5}, "Cu": {"Vzz_1e21_V_per_m2": 8.28, "asymmetry": 0.0, "isotope": "63Cu", "quadrupole_coupling_size_MHz": 44.0, "highest_NQR_line_MHz": 22.0}, "Bi": {"Vzz_1e21_V_per_m2": -21.4, "asymmetry": 0.0, "Vzz_axis": "along c", "isotope": "209Bi", "quadrupole_coupling_size_MHz": 219, "highest_NQR_line_MHz": 36.4}}}, "structure": {"cell": {"a": 4.655, "c": 4.846}, "sites": [["Ba", "1a", 0, 0, 0], ["Cu", "1d", "1/3", "2/3", 0.5], ["Bi", "1f", "2/3", "1/3", 0.5]], "relaxed_in": "r²SCAN+rVV10", "starting_structure": "a calculated one from the Alexandria database"}, "ground_state": {"method": "r²SCAN+rVV10", "program": "dft", "energy_above_hull_meV_per_atom": 77, "magnetic_order": "none"}, "notes_on_the_results": {"notes": ["By Löwdin's projections, Bi's p orbital along the axis of Vzz holds 1.38 electrons, and the two across it 1.31 each on average. These counts move charge from anions to cations, so they compare only between sites with like neighbours, and to about 0.03 electron. In our tests an imbalance of under 0.2 electron followed the gradient poorly.", "At Ba and Cu, a coarser mesh of k-points may change the gradient by up to a quarter, or by 0.04 × 10²¹ V/m² where it is small.", "The remaining notes are on the crystal's structure and ground state.", "Another structure of this formula, a measured one (COD 1527798) in space group P6_3/mmc, lies 15 meV per atom below the crystal.", "The ground state's bands, in r²SCAN+rVV10, touch or overlap only slightly, and that functional can close a real gap.", "Spin–orbit coupling takes the ground state's density of states at the Fermi level from 0.09 to 0.14 per eV per atom."]}, "run_times": {"this_property": ["r²SCAN+rVV10 single point with electric field gradients (3 atoms, 13,248 k-points, 800 eV cutoff): 38 s on 16 vCPUs (AMD EPYC).", "r²SCAN+rVV10 single point with electric field gradients (3 atoms, 5,100 k-points, 800 eV cutoff): 76 s on 4 vCPUs (AMD EPYC).", "r²SCAN+rVV10 single point (3 atoms, 14×14×14 k-mesh): 34 s on 4 vCPUs (AMD EPYC).", "Together these used 17 vCPU-minutes."]}}